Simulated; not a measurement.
{"formula": "KLi2AsSe4", "space_group": "I-42m", "property": "point defect", "of": {"defect": "Mg on Li's site"}, "method": {"name": "HSE06 supercell at one k-point, with the atoms held where r²SCAN+rVV10 left them after a search in PBEsol, and corrected for its size", "program": "VASP 6.6.1, with our DFT code for the band gap and the permittivities, and pydefect 0.10.1 for the correction"}, "notes": ["Charges from +1 to −1 were calculated, in a supercell of 48 atoms whose images lie 10.9 Å apart. There, at one mean-value k-point, away from Γ, VASP relaxed ten defect structures with PBEsol, and then, with r²SCAN+rVV10, the best at each charge that the defect held. A relaxation stops, often at its first step in the second functional, once it is predicted to gain under 4 meV more in the first or 8 meV in the second, and that gain is counted. One that runs out of steps may have up to 50 meV left. The size correction (after Kumagai and Oba) uses a static permittivity of 7.4 to 8.5 by axis.", "Only the nearest neighbours are listed, so longer bonds may be left out.", "The remaining notes are on the crystal's structure and ground state.", "The gap in r²SCAN+rVV10 is typically 20 to 30% too narrow, by our tests."], "caution": "Some of these results are doubtful; see the notes after them.", "structure": {"cell": {"a": 6.912, "c": 8.443}, "sites": [["K", "2a", 0, 0, 0], ["Li", "4d", 0, 0.5, 0.25], ["As", "2b", 0, 0, 0.5], ["Se", "8i", 0.1954, 0.1954, 0.343]], "relaxed_in": "r²SCAN+rVV10", "starting_structure": "a calculated one from the Alexandria database"}, "values": {"host_band_gap_eV": 1.79, "stable_charges": [1, 0], "further_charges_may_be_stable": true, "transition_levels": [{"charges": "+1/0", "above_valence_band_eV": null, "below_conduction_band_eV": null}]}, "ground_state": {"method": "r²SCAN+rVV10", "program": "our DFT code", "energy_above_hull_meV_per_atom": 0, "magnetic_order": "none"}, "notes_on_the_results": {"notes": ["VASP then ran HSE06 on two of the defect's structures and on the perfect cell, with the atoms held. Those are the states that were stable in r²SCAN or might become so, and the hybrid hasn't tested any other charge. The valence-band top is the perfect cell's highest level, moved by r²SCAN's step from its k-point to the true top, and the gap of 1.8 eV is HSE06's by our DFT code.", "As the Fermi level rises through the gap, the defect's charge goes from +1 to 0. (+1/0) isn't settled: at a charge of 0, the search for a trapped electron found only one that has at most a quarter of its orbital on any one atom, and whose depth this method can't give. It isn't known whether the defect can turn negative.", "Counting from the valence-band top, the study from r²SCAN+rVV10's energies, in the same gap, has (+1/0) not settled.", "At a charge of +1, it has 4 Se at 2.63 Å, where Li had 4 Se at 2.62 Å.", "At a charge of −1 the extra electrons spread widely from each of the search's usual starting structures that settled in PBEsol, whose conduction band lies too low. So four distorted starting structures were relaxed again at a k-point where that band lies 0.47 eV higher. None gave a settled structure with those electrons localised in the gap. A DX centre isn't ruled out.", "These further numbers aren't settled. By HSE06's own states, at +1 and 0, (+1/0) lies 0.05 eV inside the conduction band. The energy of an electron in a wide orbital depends on the cell. At its one k-point, the perfect crystal's lowest empty level lies 0.47 eV above the conduction-band bottom, and the electron gains up to 0.11 eV by exchange with itself."], "on_the_method": {"known_error": "Twenty donors' levels were 0.13 eV from measured ones on average, but the eight deeper than 0.1 eV were 0.3 off and the worst 1.2."}}, "run_times": {"this_property": ["Our DFT code, r²SCAN single point, 2 runs (8 atoms): 10 s (75 k-points) and 16 s (192 k-points) on 4 vCPUs (Intel Xeon).", "Our DFT code, r²SCAN single point with band energies, 3 runs (8 atoms): from 10 s (75 k-points, bands at 10 k-points) to 20 s (75 k-points, bands at 59 k-points) on 4 vCPUs (Intel Xeon), summing to 47 s.", "Our DFT code, HSE06 single point with band energies (8 atoms, 5×5×5 k-mesh, bands at 1 k-point): 72 s on 16 vCPUs (Intel Xeon).", "Our DFT code, r²SCAN DFPT Γ-point phonons, permittivity and Born charges with their ground state (8 atoms, 5×5×5 k-mesh, further k-points of its own for the field's response): 17 s on 16 vCPUs (AMD EPYC).", "pydefect, finite-size charge corrections, 13 runs: 2 to 3 s each on 4 vCPUs, summing to 27 s.", "Its runs, timed or not, include those on the perfect crystal, and the semilocal search for the defect's structures."]}}